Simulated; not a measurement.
{"formula": "CaIrPtAl2", "space_group": "P4/nmm", "property": "electric field gradients and quadrupole couplings", "method": {"name": "r²SCAN", "program": "dft", "known_error": "These runs use's own PAW data, which differ from the ground state's."}, "notes": ["The gradients are for atoms at rest. Vzz is the tensor's principal value of largest size. A coupling is the size of eQVzz/h, for the isotope's tabulated quadrupole moment Q (Stone, IAEA, INDC(NDS)-0833, 2021). A site's number counts its element's sites in the structure's order.", "Spin–orbit coupling is left out, which can move the gradients at and beside Ir and Pt. In our tests it moved some heavy elements' by next to nothing, and Bi's in Bi₂Se₃ by over half.", "At Ca, Pt, Al1 and Al2, a coarser mesh of k-points may change the gradient by up to a quarter, or by 0.04 × 10²¹ V/m² where it is small.", "We haven't compared a gradient at Pt with measurement, so the known error doesn't cover it."], "caution": "Some of these results are doubtful; see the notes after them.", "structure": {"origin_choice": 2, "cell": {"a": 4.284, "c": 10.022}, "sites": [["Ca", "2c", 0.25, 0.25, 0.2316], ["Ir", "2a", 0.75, 0.25, 0], ["Pt", "2c", 0.25, 0.25, 0.6304], ["Al", "2b", 0.75, 0.25, 0.5], ["Al", "2c", 0.25, 0.25, 0.8808]], "relaxed_in": "r²SCAN", "starting_structure": "a calculated one from the Open Quantum Materials Database"}, "values": {"sites": {"Ca": {"Vzz_1e21_V_per_m2": -0.09, "asymmetry": 0.0, "isotope": "43Ca", "quadrupole_coupling_size_MHz": 0.085, "highest_NQR_line_MHz": 0.018}, "Ir": {"Vzz_1e21_V_per_m2": 30.8, "asymmetry": 0.0, "Vzz_axis": "along c", "isotope": "191Ir", "quadrupole_coupling_size_MHz": 607, "highest_NQR_line_MHz": 303}, "Pt": {"Vzz_1e21_V_per_m2": -5.13, "asymmetry": 0.0}, "Al1": {"Vzz_1e21_V_per_m2": 0.47, "asymmetry": 0.0, "isotope": "27Al", "quadrupole_coupling_size_MHz": 1.66, "highest_NQR_line_MHz": 0.499}, "Al2": {"Vzz_1e21_V_per_m2": -0.01}}}, "ground_state": {"method": "r²SCAN", "program": "dft", "energy_above_hull_meV_per_atom": 35, "magnetic_order": "none"}, "notes_on_the_results": {"notes": ["By Löwdin's projections in the DFT code, Ir's d orbitals hold 8.25 electrons, and dxy + dx²−y² − (dxz + dyz)/2 − dz² is −0.21, with z along the axis of Vzz. These counts move charge from anions to cations, so they compare only between sites with like neighbours, and to about 0.03 electron. A positive imbalance makes Vzz more positive, but uneven p orbitals, which aren't counted, often outweigh it.", "The gradient at Pt is what is left of large parts that cancel.", "The gradient at Ir is less sure than the known error says.", "At Al2 the asymmetry comes out as 0.00, and 27Al's coupling and highest NQR line as 0.019 and 0.006 MHz. Only Vzz is given as a value, and it shows only that the gradient is near zero, since in a metal so small a one may be mostly the k-mesh's noise."]}, "run_times": {"this_property": ["r²SCAN single point with electric field gradients (10 atoms, 2,250 k-points): 3.1 min on 4 vCPUs (Intel Xeon).", "r²SCAN single point with electric field gradients on a coarser k-mesh as a check (10 atoms, 1,024 k-points): 25 s on 4 vCPUs (Intel Xeon).", "r²SCAN single point (10 atoms, 486 k-points): 18 s on 4 vCPUs (AMD EPYC).", "Together these used 15 vCPU-minutes."]}}